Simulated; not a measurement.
{"material": "amorphous B₀.₅Si₀.₅O₁.₅N₀.₁₇ on GaN", "family": "amorphous insulators on GaN and silicon carbide", "design": {"channel": "GaN", "host": "Si", "guest": "B", "share": 0.5, "nitrogen": 0.1}, "what": "one periodic stack of amorphous B₀.₅Si₀.₅O₁.₅N₀.₁₇ and GaN(0001), with two interfaces", "formula": "Ga120B25H18N129O83Si25", "method": "Quenched from the melt with the learned potential PET-MAD, and partly relaxed in r²SCAN with the channel's inner planes held. The barriers use this stack's line-up, HSE06 edges for the channel, and dielectric-dependent PBE0 edges for the vibrating glass. The channel is two mirrored halves, whose backs are capped with hydrogen and face each other across a gap.", "check_against_measurements": {"summary": "Barriers for holes were compared with 18 photoemission values from three groups, mostly of simple oxides on GaN. A change of insulator within one group's values was 0.63 eV off, against 1.03 eV for predicting no change, but among the metal oxides alone it was hardly better than predicting no change. Barriers for electrons failed the same check (1.6 eV off, no better than no change), and oxynitrides, the interface's own dipole and the other properties are unchecked.", "properties": {"barrier for holes": {"bar": "missed, with an error in a change of 0.63 eV, where 0.5 was allowed and predicting no change gives 1.03", "least_change_taken_as_resolved": "0.65 eV"}}, "failed": {"barrier for electrons": "an error in a change of 1.63 eV, against a bar of 0.50 and 1.60 for predicting no change"}}, "caveats": ["The hybrid's gaps of these glasses can miss those of real films by about 2 eV either way. Silica's is 9.9 eV against a measured 8.9 (Afanas'ev and Stesmans, 2000), and MgO's barriers on GaN are 2.3 eV for holes and 0.1 for electrons, against a measured 1.2 and 2.8 (Supardan and colleagues, 2019)."], "caution": "Some of these results are doubtful; see the notes after them.", "against_photoemission": "This very pair wasn't compared. In the check's SiO₂ on GaN, the barrier for holes is within 0.1 eV of the median of 2 series of measurements (whose values span 1.2 eV). Nitrogen moves the valence edge, and this design may miss by another amount.", "quench_ps": 13.8, "barriers_ev": {"electrons": null, "holes": null}, "r2scan_gap_at_one_k_point_ev": 0.064, "largest_force_left_ev_angstrom": 0.093, "structure_from_learned_potential": {"lattice_angstrom": [[9.567, 5.524, 0.0], [-9.567, 5.524, 0.0], [0.0, 0.0, 47.597]], "sites_fractional": [["Ga", 0.0025, 0.5008, 0.5857], ["Ga", 0.1687, 0.8281, 0.5898], ["Ga", 0.0033, 0.0038, 0.5888], ["Ga", 0.1661, 0.3285, 0.5893], ["Ga", 0.3281, 0.6618, 0.5886], ["Ga", 0.3407, 0.173, 0.5887], ["Ga", 0.4984, 0.5063, 0.588], ["Ga", 0.6639, 0.8316, 0.5867], ["Ga", 0.5075, 0.0034, 0.5905], ["Ga", 0.6709, 0.3398, 0.5877], ["Ga", 0.8279, 0.6612, 0.5887], ["Ga", 0.8339, 0.1715, 0.5859], ["N", 0.1689, 0.6679, 0.5743], ["N", 0.3363, 0.9995, 0.578], ["N", 0.1717, 0.1665, 0.5748], ["N", 0.3301, 0.4982, 0.5752], ["N", 0.4943, 0.8311, 0.5762], ["N", 0.5066, 0.3429, 0.576], ["N", 0.6661, 0.6665, 0.5743], ["N", 0.8322, 0.0014, 0.5762], ["N", 0.666, 0.1717, 0.575], ["N", 0.835, 0.5013, 0.5742], ["N", 0.9999, 0.8309, 0.5783], ["N", 0.0029, 0.3318, 0.5745], ["Ga", 0.1676, 0.6674, 0.5339], ["Ga", 0.3339, 0.9998, 0.5356], ["Ga", 0.1676, 0.1671, 0.5345], ["Ga", 0.3325, 0.4996, 0.5344], ["Ga", 0.4985, 0.8329, 0.5349], ["Ga", 0.5009, 0.3349, 0.5346], ["Ga", 0.6664, 0.666, 0.534], ["Ga", 0.8335, 0.0, 0.5345], ["Ga", 0.6659, 0.1672, 0.5341], ["Ga", 0.8331, 0.5001, 0.5338], ["Ga", 0.0001, 0.8328, 0.5355], ["Ga", 0.0012, 0.3331, 0.5339], ["N", 0.0, 0.5, 0.5215], ["N", 0.1667, 0.8333, 0.5215], ["N", 0.0, 0.0, 0.5215], ["N", 0.1667, 0.3333, 0.5215], ["N", 0.3333, 0.6667, 0.5215], ["N", 0.3333, 0.1667, 0.5215], ["N", 0.5, 0.5, 0.5215], ["N", 0.6667, 0.8333, 0.5215], ["N", 0.5, 0.0, 0.5215], ["N", 0.6667, 0.3333, 0.5215], ["N", 0.8333, 0.6667, 0.5215], ["N", 0.8333, 0.1667, 0.5215], ["Ga", 0.0, 0.5, 0.4803], ["Ga", 0.1667, 0.8333, 0.4803], ["Ga", 0.0, 0.0, 0.4803], ["Ga", 0.1667, 0.3333, 0.4803], ["Ga", 0.3333, 0.6667, 0.4803], ["Ga", 0.3333, 0.1667, 0.4803], ["Ga", 0.5, 0.5, 0.4803], ["Ga", 0.6667, 0.8333, 0.4803], ["Ga", 0.5, 0.0, 0.4803], ["Ga", 0.6667, 0.3333, 0.4803], ["Ga", 0.8333, 0.6667, 0.4803], ["Ga", 0.8333, 0.1667, 0.4803], ["N", 0.1667, 0.6667, 0.4669], ["N", 0.3333, 1.0, 0.4669], ["N", 0.1667, 0.1667, 0.4669], ["N", 0.3333, 0.5, 0.4669], ["N", 0.5, 0.8333, 0.4669], ["N", 0.5, 0.3333, 0.4669], ["N", 0.6667, 0.6667, 0.4669], ["N", 0.8333, 1.0, 0.4669], ["N", 0.6667, 0.1667, 0.4669], ["N", 0.8333, 0.5, 0.4669], ["N", 0.0, 0.8333, 0.4669], ["N", 1.0, 0.3333, 0.4669], ["Ga", 0.1667, 0.6667, 0.4258], ["Ga", 0.3333, 1.0, 0.4258], ["Ga", 0.1667, 0.1667, 0.4258], ["Ga", 0.3333, 0.5, 0.4258], ["Ga", 0.5, 0.8333, 0.4258], ["Ga", 0.5, 0.3333, 0.4258], ["Ga", 0.6667, 0.6667, 0.4258], ["Ga", 0.8333, 1.0, 0.4258], ["Ga", 0.6667, 0.1667, 0.4258], ["Ga", 0.8333, 0.5, 0.4258], ["Ga", 0.0, 0.8333, 0.4258], ["Ga", 1.0, 0.3333, 0.4258], ["N", 0.0, 0.5, 0.4123], ["N", 0.1667, 0.8333, 0.4123], ["N", 0.0, 0.0, 0.4123], ["N", 0.1667, 0.3333, 0.4123], ["N", 0.3333, 0.6667, 0.4123], ["N", 0.3333, 0.1667, 0.4123], ["N", 0.5, 0.5, 0.4123], ["N", 0.6667, 0.8333, 0.4123], ["N", 0.5, 0.0, 0.4123], ["N", 0.6667, 0.3333, 0.4123], ["N", 0.8333, 0.6667, 0.4123], ["N", 0.8333, 0.1667, 0.4123], ["Ga", 0.0, 0.5, 0.3712], ["Ga", 0.1667, 0.8333, 0.3712], ["Ga", 0.0, 0.0, 0.3712], ["Ga", 0.1667, 0.3333, 0.3712], ["Ga", 0.3333, 0.6667, 0.3712], ["Ga", 0.3333, 0.1667, 0.3712], ["Ga", 0.5, 0.5, 0.3712], ["Ga", 0.6667, 0.8333, 0.3712], ["Ga", 0.5, 0.0, 0.3712], ["Ga", 0.6667, 0.3333, 0.3712], ["Ga", 0.8333, 0.6667, 0.3712], ["Ga", 0.8333, 0.1667, 0.3712], ["N", 0.1667, 0.6667, 0.3578], ["N", 0.3333, 1.0, 0.3578], ["N", 0.1667, 0.1667, 0.3578], ["N", 0.3333, 0.5, 0.3578], ["N", 0.5, 0.8333, 0.3578], ["N", 0.5, 0.3333, 0.3578], ["N", 0.6667, 0.6667, 0.3578], ["N", 0.8333, 1.0, 0.3578], ["N", 0.6667, 0.1667, 0.3578], ["N", 0.8333, 0.5, 0.3578], ["N", 0.0, 0.8333, 0.3578], ["N", 1.0, 0.3333, 0.3578], ["H", 0.3333, 1.0, 0.3363], ["H", 0.1667, 0.1667, 0.3363], ["H", 0.3333, 0.5, 0.3363], ["H", 0.5, 0.8333, 0.3363], ["H", 0.6667, 0.6667, 0.3363], ["H", 0.6667, 0.1667, 0.3363], ["H", 0.8333, 0.5, 0.3363], ["H", 0.0, 0.8333, 0.3363], ["H", 1.0, 0.3333, 0.3363], ["Ga", 0.9981, 0.5017, 0.999], ["Ga", 0.17, 0.8409, 0.9977], ["Ga", 0.0104, 0.0192, 0.0024], ["Ga", 0.163, 0.323, 0.0025], ["Ga", 0.3369, 0.6659, 0.0041], ["Ga", 0.3378, 0.1646, 0.9988], ["Ga", 0.5028, 0.4978, 0.0009], ["Ga", 0.6779, 0.8366, 0.0002], ["Ga", 0.5076, 0.9984, 0.9966], ["Ga", 0.6658, 0.3272, 0.0003], ["Ga", 0.8363, 0.6695, 0.0013], ["Ga", 0.8348, 0.1681, 0.9976], ["N", 0.1675, 0.6687, 0.0105], ["N", 0.3413, 0.9979, 0.0122], ["N", 0.18, 0.1688, 0.0167], ["N", 0.3304, 0.496, 0.013], ["N", 0.5039, 0.8308, 0.013], ["N", 0.5015, 0.331, 0.0134], ["N", 0.6683, 0.6665, 0.0139], ["N", 0.8395, 0.007, 0.0139], ["N", 0.6691, 0.1621, 0.014], ["N", 0.8342, 0.4991, 0.0132], ["N", 0.0039, 0.8423, 0.0126], ["N", 0.0006, 0.3387, 0.013], ["Ga", 0.1656, 0.6671, 0.0542], ["Ga", 0.3355, 0.0004, 0.0534], ["Ga", 0.1688, 0.1664, 0.0562], ["Ga", 0.3329, 0.4986, 0.055], ["Ga", 0.5018, 0.8354, 0.0545], ["Ga", 0.4997, 0.3318, 0.0543], ["Ga", 0.6669, 0.6669, 0.0547], ["Ga", 0.8343, 0.0018, 0.0547], ["Ga", 0.667, 0.1654, 0.0542], ["Ga", 0.8328, 0.4988, 0.0545], ["Ga", 0.001, 0.8351, 0.0542], ["Ga", 0.9986, 0.3334, 0.0542], ["N", 0.0, 0.5, 0.068], ["N", 0.1667, 0.8333, 0.068], ["N", 0.0, 0.0, 0.068], ["N", 0.1667, 0.3333, 0.068], ["N", 0.3333, 0.6667, 0.068], ["N", 0.3333, 0.1667, 0.068], ["N", 0.5, 0.5, 0.068], ["N", 0.6667, 0.8333, 0.068], ["N", 0.5, 0.0, 0.068], ["N", 0.6667, 0.3333, 0.068], ["N", 0.8333, 0.6667, 0.068], ["N", 0.8333, 0.1667, 0.068], ["Ga", 0.0, 0.5, 0.1091], ["Ga", 0.1667, 0.8333, 0.1091], ["Ga", 0.0, 0.0, 0.1091], ["Ga", 0.1667, 0.3333, 0.1091], ["Ga", 0.3333, 0.6667, 0.1091], ["Ga", 0.3333, 0.1667, 0.1091], ["Ga", 0.5, 0.5, 0.1091], ["Ga", 0.6667, 0.8333, 0.1091], ["Ga", 0.5, 0.0, 0.1091], ["Ga", 0.6667, 0.3333, 0.1091], ["Ga", 0.8333, 0.6667, 0.1091], ["Ga", 0.8333, 0.1667, 0.1091], ["N", 0.1667, 0.6667, 0.1226], ["N", 0.3333, 1.0, 0.1226], ["N", 0.1667, 0.1667, 0.1226], ["N", 0.3333, 0.5, 0.1226], ["N", 0.5, 0.8333, 0.1226], ["N", 0.5, 0.3333, 0.1226], ["N", 0.6667, 0.6667, 0.1226], ["N", 0.8333, 1.0, 0.1226], ["N", 0.6667, 0.1667, 0.1226], ["N", 0.8333, 0.5, 0.1226], ["N", 0.0, 0.8333, 0.1226], ["N", 1.0, 0.3333, 0.1226], ["Ga", 0.1667, 0.6667, 0.1637], ["Ga", 0.3333, 1.0, 0.1637], ["Ga", 0.1667, 0.1667, 0.1637], ["Ga", 0.3333, 0.5, 0.1637], ["Ga", 0.5, 0.8333, 0.1637], ["Ga", 0.5, 0.3333, 0.1637], ["Ga", 0.6667, 0.6667, 0.1637], ["Ga", 0.8333, 1.0, 0.1637], ["Ga", 0.6667, 0.1667, 0.1637], ["Ga", 0.8333, 0.5, 0.1637], ["Ga", 0.0, 0.8333, 0.1637], ["Ga", 1.0, 0.3333, 0.1637], ["N", 0.0, 0.5, 0.1771], ["N", 0.1667, 0.8333, 0.1771], ["N", 0.0, 0.0, 0.1771], ["N", 0.1667, 0.3333, 0.1771], ["N", 0.3333, 0.6667, 0.1771], ["N", 0.3333, 0.1667, 0.1771], ["N", 0.5, 0.5, 0.1771], ["N", 0.6667, 0.8333, 0.1771], ["N", 0.5, 0.0, 0.1771], ["N", 0.6667, 0.3333, 0.1771], ["N", 0.8333, 0.6667, 0.1771], ["N", 0.8333, 0.1667, 0.1771], ["Ga", 0.0, 0.5, 0.2183], ["Ga", 0.1667, 0.8333, 0.2183], ["Ga", 0.0, 0.0, 0.2183], ["Ga", 0.1667, 0.3333, 0.2183], ["Ga", 0.3333, 0.6667, 0.2183], ["Ga", 0.3333, 0.1667, 0.2183], ["Ga", 0.5, 0.5, 0.2183], ["Ga", 0.6667, 0.8333, 0.2183], ["Ga", 0.5, 0.0, 0.2183], ["Ga", 0.6667, 0.3333, 0.2183], ["Ga", 0.8333, 0.6667, 0.2183], ["Ga", 0.8333, 0.1667, 0.2183], ["N", 0.1667, 0.6667, 0.2317], ["N", 0.3333, 1.0, 0.2317], ["N", 0.1667, 0.1667, 0.2317], ["N", 0.3333, 0.5, 0.2317], ["N", 0.5, 0.8333, 0.2317], ["N", 0.5, 0.3333, 0.2317], ["N", 0.6667, 0.6667, 0.2317], ["N", 0.8333, 1.0, 0.2317], ["N", 0.6667, 0.1667, 0.2317], ["N", 0.8333, 0.5, 0.2317], ["N", 0.0, 0.8333, 0.2317], ["N", 1.0, 0.3333, 0.2317], ["H", 0.3333, 1.0, 0.2531], ["H", 0.1667, 0.1667, 0.2531], ["H", 0.3333, 0.5, 0.2531], ["H", 0.5, 0.8333, 0.2531], ["H", 0.6667, 0.6667, 0.2531], ["H", 0.6667, 0.1667, 0.2531], ["H", 0.8333, 0.5, 0.2531], ["H", 0.0, 0.8333, 0.2531], ["H", 1.0, 0.3333, 0.2531], ["O", 0.5744, 0.6423, 0.8313], ["Si", 0.3322, 0.2847, 0.8013], ["N", 0.071, 0.1604, 0.8344], ["O", 0.46, 0.7027, 0.9474], ["B", 0.8009, 0.2715, 0.7543], ["O", 0.5769, 0.0169, 0.6264], ["O", 0.6495, 0.2589, 0.8701], ["B", 0.5749, 0.689, 0.6396], ["O", 0.752, 0.0879, 0.8194], ["O", 0.7873, 0.247, 0.7823], ["O", 0.2023, 0.5024, 0.8829], ["O", 0.9705, 0.2818, 0.8633], ["B", 0.1371, 0.6485, 0.841], ["N", 0.2496, 0.7677, 0.8515], ["O", 0.2666, 0.3394, 0.7286], ["B", 0.1395, 0.842, 0.7007], ["B", 0.8885, 0.1286, 0.7275], ["Si", 0.8656, 0.3669, 0.6396], ["Si", 0.0064, 0.2474, 0.9477], ["O", 0.1087, 0.9367, 0.8353], ["O", 0.1284, 0.599, 0.6681], ["B", 0.8369, 0.175, 0.7984], ["B", 0.601, 0.815, 0.8888], ["O", 0.0596, 0.4751, 0.7168], ["O", 0.5886, 0.6902, 0.6676], ["O", 0.8379, 0.6603, 0.9637], ["Si", 0.6753, 0.168, 0.9482], ["O", 0.6517, 0.486, 0.6669], ["Si", 0.6084, 0.3507, 0.8023], ["Si", 0.1777, 0.098, 0.8463], ["O", 0.8778, 0.6252, 0.9172], ["B", 0.9945, 0.1714, 0.8581], ["O", 0.0227, 0.0395, 0.6258], ["Si", 0.7135, 0.7217, 0.8508], ["O", 0.7364, 0.0332, 0.6621], ["O", 0.4688, 0.2911, 0.7842], ["O", 0.6178, 0.4084, 0.8347], ["Si", 0.1486, 0.743, 0.7889], ["O", 0.0662, 0.2231, 0.9187], ["O", 0.9868, 0.1623, 0.669], ["O", 0.1194, 0.8468, 0.6725], ["B", 0.8962, 0.6162, 0.9453], ["Si", 0.9993, 0.5066, 0.6894], ["Si", 0.6329, 0.5987, 0.6869], ["B", 0.2741, 0.8233, 0.738], ["Si", 0.36, 0.5399, 0.8854], ["B", 0.0444, 0.1363, 0.8023], ["O", 0.2955, 0.9975, 0.6405], ["O", 0.1267, 0.6254, 0.8112], ["O", 0.3252, 0.599, 0.7249], ["O", 0.0257, 0.5399, 0.8556], ["B", 0.7894, 0.4862, 0.7588], ["O", 0.2879, 0.1273, 0.9621], ["B", 0.3574, 0.902, 0.8551], ["B", 0.7122, 0.4973, 0.6416], ["N", 0.2084, 0.1086, 0.8819], ["B", 0.6998, 0.0769, 0.6393], ["N", 0.1817, 0.3277, 0.6289], ["N", 0.5524, 0.9968, 0.9575], ["N", 0.1793, 0.6989, 0.7547], ["O", 0.7747, 0.7089, 0.7021], ["O", 0.5114, 0.5153, 0.7094], ["O", 0.3736, 0.476, 0.9147], ["O", 0.7402, 0.4645, 0.7856], ["O", 0.0386, 0.8314, 0.7189], ["B", 0.4066, 0.9441, 0.7774], ["Si", 0.2023, 0.9911, 0.9428], ["O", 0.3887, 0.466, 0.8587], ["O", 0.6324, 0.8999, 0.9117], ["O", 0.831, 0.0337, 0.7057], ["O", 0.4668, 0.7063, 0.8847], ["N", 0.0025, 0.5008, 0.6245], ["Si", 0.039, 0.4358, 0.8777], ["O", 0.9769, 0.9889, 0.7945], ["B", 0.6209, 0.2969, 0.8464], ["O", 0.6423, 0.4016, 0.9063], ["O", 0.2231, 0.1484, 0.6627], ["O", 0.2959, 0.9982, 0.9155], ["Si", 0.9838, 0.8693, 0.8123], ["O", 0.8374, 0.7752, 0.8282], ["B", 0.2865, 0.0386, 0.8892], ["O", 0.9714, 0.4416, 0.9084], ["O", 0.1549, 0.8474, 0.9596], ["O", 0.392, 0.9313, 0.7486], ["Si", 0.1769, 0.5531, 0.7415], ["Si", 0.0729, 0.0943, 0.9031], ["B", 0.3069, 0.1279, 0.6446], ["O", 0.603, 0.2116, 0.8215], ["O", 0.5377, 0.0086, 0.7876], ["O", 0.961, 0.195, 0.7919], ["O", 0.6364, 0.6318, 0.9218], ["O", 0.7112, 0.8673, 0.9629], ["O", 0.0876, 0.4226, 0.9496], ["Si", 0.102, 0.1699, 0.6472], ["Si", 0.1496, 0.2844, 0.7546], ["O", 0.3893, 0.2249, 0.6255], ["Si", 0.5911, 0.05, 0.8197], ["O", 0.3222, 0.1903, 0.8283], ["O", 0.3536, 0.0129, 0.8677], ["O", 0.0692, 0.1944, 0.9727], ["O", 0.02, 0.7736, 0.791], ["B", 0.0111, 0.4713, 0.9358], ["O", 0.1669, 0.7635, 0.6293], ["O", 0.3066, 0.4717, 0.6765], ["O", 0.4737, 0.4744, 0.9638], ["O", 0.4644, 0.5534, 0.6279], ["O", 0.6678, 0.197, 0.9146], ["O", 0.7202, 0.3767, 0.6308], ["O", 0.8325, 0.6129, 0.7471], ["O", 0.2926, 0.8924, 0.7941], ["O", 0.916, 0.5871, 0.6959], ["O", 0.7587, 0.6093, 0.625], ["O", 0.7012, 0.8392, 0.8691], ["B", 0.1306, 0.6085, 0.639], ["O", 0.8848, 0.3639, 0.6728], ["O", 0.4926, 0.9466, 0.8429], ["O", 0.9584, 0.0675, 0.8785], ["O", 0.9698, 0.5445, 0.9538], ["O", 0.6459, 0.8002, 0.624], ["O", 0.6482, 0.2836, 0.9633], ["O", 0.1419, 0.4266, 0.7625], ["O", 0.2526, 0.8361, 0.7098], ["B", 0.1964, 0.8692, 0.6493], ["Si", 0.5887, 0.8712, 0.945], ["Si", 0.722, 0.5717, 0.9048], ["N", 0.1844, 0.2169, 0.7829], ["O", 0.7937, 0.3839, 0.7435], ["B", 0.453, 0.5196, 0.8336], ["B", 0.6542, 0.2896, 0.8988], ["Si", 0.4873, 0.5717, 0.9383], ["O", 0.2675, 0.6069, 0.6287], ["Si", 0.8915, 0.6865, 0.7174], ["O", 0.0639, 0.9898, 0.9283], ["O", 0.0159, 0.1664, 0.7371], ["O", 0.8162, 0.2078, 0.6261], ["O", 0.7343, 0.6211, 0.8726], ["B", 0.8535, 0.0765, 0.6788], ["N", 0.8379, 0.1915, 0.9567], ["Si", 0.2984, 0.4824, 0.643], ["O", 0.8101, 0.1867, 0.7351], ["O", 0.3949, 0.4483, 0.8093], ["Si", 0.3501, 0.4794, 0.7103]]}, "structure_after_r2scan": {"lattice_angstrom": [[9.567, 5.524, 0.0], [-9.567, 5.524, 0.0], [0.0, 0.0, 47.597]], "sites_fractional": [["Ga", 0.9985, 0.4994, 0.5864], ["Ga", 0.1656, 0.8279, 0.5904], ["Ga", 0.9988, 0.0036, 0.5895], ["Ga", 0.1623, 0.3276, 0.5899], ["Ga", 0.3242, 0.6613, 0.5894], ["Ga", 0.3371, 0.1716, 0.5893], ["Ga", 0.4945, 0.5053, 0.5885], ["Ga", 0.6603, 0.8304, 0.5874], ["Ga", 0.5041, 0.0022, 0.5908], ["Ga", 0.6675, 0.3388, 0.5881], ["Ga", 0.8242, 0.6604, 0.5894], ["Ga", 0.8307, 0.1703, 0.5867], ["N", 0.1652, 0.6669, 0.5747], ["N", 0.3336, 0.9989, 0.5781], ["N", 0.1682, 0.1656, 0.5753], ["N", 0.3266, 0.4977, 0.5756], ["N", 0.491, 0.8302, 0.5764], ["N", 0.5029, 0.3415, 0.5764], ["N", 0.6626, 0.6655, 0.5747], ["N", 0.828, 0.0003, 0.5762], ["N", 0.6635, 0.171, 0.5753], ["N", 0.8316, 0.5007, 0.5745], ["N", 0.9968, 0.831, 0.5788], ["N", 0.9991, 0.3306, 0.5748], ["Ga", 0.1673, 0.6672, 0.5342], ["Ga", 0.3336, 0.9997, 0.5358], ["Ga", 0.1671, 0.1671, 0.5348], ["Ga", 0.3321, 0.4996, 0.5346], ["Ga", 0.498, 0.8327, 0.5351], ["Ga", 0.5006, 0.3348, 0.5347], ["Ga", 0.6661, 0.6661, 0.5342], ["Ga", 0.8329, 1.0, 0.5347], ["Ga", 0.6657, 0.1671, 0.5343], ["Ga", 0.8329, 0.5002, 0.534], ["Ga", 0.9997, 0.8329, 0.5358], ["Ga", 0.0007, 0.3329, 0.5342], ["N", 0.0, 0.5, 0.5215], ["N", 0.1667, 0.8333, 0.5215], ["N", 0.0, 0.0, 0.5215], ["N", 0.1667, 0.3333, 0.5215], ["N", 0.3333, 0.6667, 0.5215], ["N", 0.3333, 0.1667, 0.5215], ["N", 0.5, 0.5, 0.5215], ["N", 0.6667, 0.8333, 0.5215], ["N", 0.5, 0.0, 0.5215], ["N", 0.6667, 0.3333, 0.5215], ["N", 0.8333, 0.6667, 0.5215], ["N", 0.8333, 0.1667, 0.5215], ["Ga", 0.0, 0.5, 0.4803], ["Ga", 0.1667, 0.8333, 0.4803], ["Ga", 0.0, 0.0, 0.4803], ["Ga", 0.1667, 0.3333, 0.4803], ["Ga", 0.3333, 0.6667, 0.4803], ["Ga", 0.3333, 0.1667, 0.4803], ["Ga", 0.5, 0.5, 0.4803], ["Ga", 0.6667, 0.8333, 0.4803], ["Ga", 0.5, 0.0, 0.4803], ["Ga", 0.6667, 0.3333, 0.4803], ["Ga", 0.8333, 0.6667, 0.4803], ["Ga", 0.8333, 0.1667, 0.4803], ["N", 0.1667, 0.6667, 0.4669], ["N", 0.3333, 1.0, 0.4669], ["N", 0.1667, 0.1667, 0.4669], ["N", 0.3333, 0.5, 0.4669], ["N", 0.5, 0.8333, 0.4669], ["N", 0.5, 0.3333, 0.4669], ["N", 0.6667, 0.6667, 0.4669], ["N", 0.8333, 1.0, 0.4669], ["N", 0.6667, 0.1667, 0.4669], ["N", 0.8333, 0.5, 0.4669], ["N", 0.0, 0.8333, 0.4669], ["N", 1.0, 0.3333, 0.4669], ["Ga", 0.1667, 0.6667, 0.4258], ["Ga", 0.3333, 1.0, 0.4258], ["Ga", 0.1667, 0.1667, 0.4258], ["Ga", 0.3333, 0.5, 0.4258], ["Ga", 0.5, 0.8333, 0.4258], ["Ga", 0.5, 0.3333, 0.4258], ["Ga", 0.6667, 0.6667, 0.4258], ["Ga", 0.8333, 1.0, 0.4258], ["Ga", 0.6667, 0.1667, 0.4258], ["Ga", 0.8333, 0.5, 0.4258], ["Ga", 0.0, 0.8333, 0.4258], ["Ga", 1.0, 0.3333, 0.4258], ["N", 0.0, 0.5, 0.4123], ["N", 0.1667, 0.8333, 0.4123], ["N", 0.0, 0.0, 0.4123], ["N", 0.1667, 0.3333, 0.4123], ["N", 0.3333, 0.6667, 0.4123], ["N", 0.3333, 0.1667, 0.4123], ["N", 0.5, 0.5, 0.4123], ["N", 0.6667, 0.8333, 0.4123], ["N", 0.5, 0.0, 0.4123], ["N", 0.6667, 0.3333, 0.4123], ["N", 0.8333, 0.6667, 0.4123], ["N", 0.8333, 0.1667, 0.4123], ["Ga", 0.0, 0.5, 0.3712], ["Ga", 0.1667, 0.8333, 0.3712], ["Ga", 0.0, 0.0, 0.3712], ["Ga", 0.1667, 0.3333, 0.3712], ["Ga", 0.3333, 0.6667, 0.3712], ["Ga", 0.3333, 0.1667, 0.3712], ["Ga", 0.5, 0.5, 0.3712], ["Ga", 0.6667, 0.8333, 0.3712], ["Ga", 0.5, 0.0, 0.3712], ["Ga", 0.6667, 0.3333, 0.3712], ["Ga", 0.8333, 0.6667, 0.3712], ["Ga", 0.8333, 0.1667, 0.3712], ["N", 0.1667, 0.6667, 0.3578], ["N", 0.3333, 1.0, 0.3578], ["N", 0.1667, 0.1667, 0.3578], ["N", 0.3333, 0.5, 0.3578], ["N", 0.5, 0.8333, 0.3578], ["N", 0.5, 0.3333, 0.3578], ["N", 0.6667, 0.6667, 0.3578], ["N", 0.8333, 1.0, 0.3578], ["N", 0.6667, 0.1667, 0.3578], ["N", 0.8333, 0.5, 0.3578], ["N", 0.0, 0.8333, 0.3578], ["N", 1.0, 0.3333, 0.3578], ["H", 0.3333, 1.0, 0.3363], ["H", 0.1667, 0.1667, 0.3363], ["H", 0.3333, 0.5, 0.3363], ["H", 0.5, 0.8333, 0.3363], ["H", 0.6667, 0.6667, 0.3363], ["H", 0.6667, 0.1667, 0.3363], ["H", 0.8333, 0.5, 0.3363], ["H", 0.0, 0.8333, 0.3363], ["H", 1.0, 0.3333, 0.3363], ["Ga", 0.9991, 0.5016, 0.9986], ["Ga", 0.1701, 0.8403, 0.9982], ["Ga", 0.0111, 0.02, 0.0018], ["Ga", 0.1629, 0.3225, 0.0026], ["Ga", 0.3393, 0.6663, 0.0025], ["Ga", 0.3369, 0.1633, 0.9992], ["Ga", 0.5028, 0.4967, 0.0014], ["Ga", 0.6783, 0.8368, 0.0007], ["Ga", 0.5084, 0.9985, 0.9974], ["Ga", 0.6666, 0.3272, 0.0008], ["Ga", 0.8371, 0.6689, 0.0016], ["Ga", 0.8349, 0.1681, 0.9981], ["N", 0.1693, 0.6685, 0.0107], ["N", 0.3415, 0.9975, 0.0126], ["N", 0.1803, 0.169, 0.017], ["N", 0.3304, 0.4964, 0.0131], ["N", 0.5045, 0.8305, 0.0133], ["N", 0.5015, 0.3299, 0.0137], ["N", 0.6686, 0.666, 0.014], ["N", 0.8403, 0.0069, 0.0142], ["N", 0.6697, 0.1622, 0.0145], ["N", 0.8353, 0.4985, 0.0136], ["N", 0.004, 0.8427, 0.0127], ["N", 0.0012, 0.3388, 0.0132], ["Ga", 0.1661, 0.6669, 0.0538], ["Ga", 0.3354, 0.0003, 0.0535], ["Ga", 0.1686, 0.1664, 0.0562], ["Ga", 0.3327, 0.499, 0.0548], ["Ga", 0.5014, 0.8349, 0.0544], ["Ga", 0.4995, 0.3315, 0.0544], ["Ga", 0.667, 0.6669, 0.0547], ["Ga", 0.8344, 0.0019, 0.0547], ["Ga", 0.667, 0.1654, 0.0544], ["Ga", 0.8331, 0.4988, 0.0544], ["Ga", 0.0011, 0.8356, 0.054], ["Ga", 0.9986, 0.3336, 0.0542], ["N", 0.0, 0.5, 0.068], ["N", 0.1667, 0.8333, 0.068], ["N", 0.0, 0.0, 0.068], ["N", 0.1667, 0.3333, 0.068], ["N", 0.3333, 0.6667, 0.068], ["N", 0.3333, 0.1667, 0.068], ["N", 0.5, 0.5, 0.068], ["N", 0.6667, 0.8333, 0.068], ["N", 0.5, 0.0, 0.068], ["N", 0.6667, 0.3333, 0.068], ["N", 0.8333, 0.6667, 0.068], ["N", 0.8333, 0.1667, 0.068], ["Ga", 0.0, 0.5, 0.1091], ["Ga", 0.1667, 0.8333, 0.1091], ["Ga", 0.0, 0.0, 0.1091], ["Ga", 0.1667, 0.3333, 0.1091], ["Ga", 0.3333, 0.6667, 0.1091], ["Ga", 0.3333, 0.1667, 0.1091], ["Ga", 0.5, 0.5, 0.1091], ["Ga", 0.6667, 0.8333, 0.1091], ["Ga", 0.5, 0.0, 0.1091], ["Ga", 0.6667, 0.3333, 0.1091], ["Ga", 0.8333, 0.6667, 0.1091], ["Ga", 0.8333, 0.1667, 0.1091], ["N", 0.1667, 0.6667, 0.1226], ["N", 0.3333, 1.0, 0.1226], ["N", 0.1667, 0.1667, 0.1226], ["N", 0.3333, 0.5, 0.1226], ["N", 0.5, 0.8333, 0.1226], ["N", 0.5, 0.3333, 0.1226], ["N", 0.6667, 0.6667, 0.1226], ["N", 0.8333, 1.0, 0.1226], ["N", 0.6667, 0.1667, 0.1226], ["N", 0.8333, 0.5, 0.1226], ["N", 0.0, 0.8333, 0.1226], ["N", 1.0, 0.3333, 0.1226], ["Ga", 0.1667, 0.6667, 0.1637], ["Ga", 0.3333, 1.0, 0.1637], ["Ga", 0.1667, 0.1667, 0.1637], ["Ga", 0.3333, 0.5, 0.1637], ["Ga", 0.5, 0.8333, 0.1637], ["Ga", 0.5, 0.3333, 0.1637], ["Ga", 0.6667, 0.6667, 0.1637], ["Ga", 0.8333, 1.0, 0.1637], ["Ga", 0.6667, 0.1667, 0.1637], ["Ga", 0.8333, 0.5, 0.1637], ["Ga", 0.0, 0.8333, 0.1637], ["Ga", 1.0, 0.3333, 0.1637], ["N", 0.0, 0.5, 0.1771], ["N", 0.1667, 0.8333, 0.1771], ["N", 0.0, 0.0, 0.1771], ["N", 0.1667, 0.3333, 0.1771], ["N", 0.3333, 0.6667, 0.1771], ["N", 0.3333, 0.1667, 0.1771], ["N", 0.5, 0.5, 0.1771], ["N", 0.6667, 0.8333, 0.1771], ["N", 0.5, 0.0, 0.1771], ["N", 0.6667, 0.3333, 0.1771], ["N", 0.8333, 0.6667, 0.1771], ["N", 0.8333, 0.1667, 0.1771], ["Ga", 0.0, 0.5, 0.2183], ["Ga", 0.1667, 0.8333, 0.2183], ["Ga", 0.0, 0.0, 0.2183], ["Ga", 0.1667, 0.3333, 0.2183], ["Ga", 0.3333, 0.6667, 0.2183], ["Ga", 0.3333, 0.1667, 0.2183], ["Ga", 0.5, 0.5, 0.2183], ["Ga", 0.6667, 0.8333, 0.2183], ["Ga", 0.5, 0.0, 0.2183], ["Ga", 0.6667, 0.3333, 0.2183], ["Ga", 0.8333, 0.6667, 0.2183], ["Ga", 0.8333, 0.1667, 0.2183], ["N", 0.1667, 0.6667, 0.2317], ["N", 0.3333, 1.0, 0.2317], ["N", 0.1667, 0.1667, 0.2317], ["N", 0.3333, 0.5, 0.2317], ["N", 0.5, 0.8333, 0.2317], ["N", 0.5, 0.3333, 0.2317], ["N", 0.6667, 0.6667, 0.2317], ["N", 0.8333, 1.0, 0.2317], ["N", 0.6667, 0.1667, 0.2317], ["N", 0.8333, 0.5, 0.2317], ["N", 0.0, 0.8333, 0.2317], ["N", 1.0, 0.3333, 0.2317], ["H", 0.3333, 1.0, 0.2531], ["H", 0.1667, 0.1667, 0.2531], ["H", 0.3333, 0.5, 0.2531], ["H", 0.5, 0.8333, 0.2531], ["H", 0.6667, 0.6667, 0.2531], ["H", 0.6667, 0.1667, 0.2531], ["H", 0.8333, 0.5, 0.2531], ["H", 0.0, 0.8333, 0.2531], ["H", 1.0, 0.3333, 0.2531], ["O", 0.5783, 0.6395, 0.8312], ["Si", 0.3261, 0.2906, 0.803], ["N", 0.0678, 0.1612, 0.8366], ["O", 0.4606, 0.7006, 0.951], ["B", 0.8011, 0.2842, 0.7574], ["O", 0.5665, 0.0167, 0.6272], ["O", 0.6315, 0.2448, 0.8707], ["B", 0.5666, 0.6876, 0.6401], ["O", 0.7411, 0.0872, 0.8201], ["O", 0.7874, 0.2607, 0.7855], ["O", 0.1991, 0.4846, 0.8791], ["O", 0.9544, 0.2689, 0.8657], ["B", 0.1255, 0.6422, 0.8409], ["N", 0.2377, 0.7572, 0.8526], ["O", 0.2579, 0.339, 0.7294], ["B", 0.1249, 0.8416, 0.7009], ["B", 0.881, 0.1366, 0.7296], ["Si", 0.856, 0.3651, 0.6403], ["Si", 0.0039, 0.242, 0.948], ["O", 0.1092, 0.9388, 0.8347], ["O", 0.1171, 0.5979, 0.6688], ["B", 0.832, 0.1814, 0.8007], ["B", 0.592, 0.811, 0.8895], ["O", 0.0518, 0.4692, 0.7168], ["O", 0.58, 0.6884, 0.6681], ["O", 0.8355, 0.6527, 0.9643], ["Si", 0.6738, 0.1664, 0.9484], ["O", 0.6462, 0.486, 0.6674], ["Si", 0.6039, 0.3565, 0.804], ["Si", 0.1745, 0.0971, 0.8468], ["O", 0.8712, 0.6143, 0.9179], ["B", 0.9857, 0.1641, 0.8599], ["O", 0.0036, 0.0424, 0.6263], ["Si", 0.7142, 0.7225, 0.8514], ["O", 0.7238, 0.035, 0.6636], ["O", 0.466, 0.3062, 0.7859], ["O", 0.6123, 0.4068, 0.8369], ["Si", 0.1399, 0.7423, 0.7888], ["O", 0.0668, 0.2174, 0.9196], ["O", 0.9752, 0.1668, 0.6702], ["O", 0.1023, 0.8436, 0.6727], ["B", 0.8932, 0.6085, 0.9457], ["Si", 0.9893, 0.5059, 0.6904], ["Si", 0.6241, 0.5967, 0.6874], ["B", 0.2618, 0.8218, 0.7376], ["Si", 0.3575, 0.5374, 0.8862], ["B", 0.0385, 0.1414, 0.8044], ["O", 0.2706, 0.9936, 0.6395], ["O", 0.108, 0.6227, 0.8113], ["O", 0.3176, 0.5985, 0.7253], ["O", 0.0167, 0.5304, 0.8558], ["B", 0.786, 0.4977, 0.7613], ["O", 0.2791, 0.1185, 0.9631], ["B", 0.3456, 0.8923, 0.8542], ["B", 0.7054, 0.4971, 0.642], ["N", 0.2024, 0.101, 0.8826], ["B", 0.6897, 0.076, 0.6401], ["N", 0.1713, 0.3289, 0.6297], ["N", 0.5525, 0.9956, 0.9586], ["N", 0.1696, 0.6972, 0.7546], ["O", 0.7644, 0.7074, 0.7027], ["O", 0.5016, 0.5123, 0.7096], ["O", 0.3601, 0.4784, 0.9171], ["O", 0.7369, 0.4744, 0.7882], ["O", 0.0277, 0.8363, 0.7195], ["B", 0.3982, 0.9435, 0.7768], ["Si", 0.1969, 0.9843, 0.9429], ["O", 0.4147, 0.4716, 0.863], ["O", 0.6271, 0.8949, 0.9128], ["O", 0.8196, 0.0445, 0.7074], ["O", 0.4554, 0.7055, 0.8866], ["N", 0.9949, 0.4967, 0.6253], ["Si", 0.0356, 0.4286, 0.8772], ["O", 0.9704, 0.9954, 0.7961], ["B", 0.6085, 0.2897, 0.8471], ["O", 0.6352, 0.3963, 0.9064], ["O", 0.2055, 0.146, 0.6632], ["O", 0.2921, 0.9932, 0.9161], ["Si", 0.9822, 0.8746, 0.8121], ["O", 0.8408, 0.7809, 0.8297], ["B", 0.2798, 0.0299, 0.8894], ["O", 0.9817, 0.4429, 0.9091], ["O", 0.1522, 0.8422, 0.9603], ["O", 0.3782, 0.9318, 0.7483], ["Si", 0.1683, 0.5517, 0.7416], ["Si", 0.0673, 0.086, 0.9036], ["B", 0.2874, 0.1257, 0.6445], ["O", 0.5898, 0.209, 0.8217], ["O", 0.531, 0.0145, 0.7864], ["O", 0.9579, 0.2041, 0.7952], ["O", 0.6298, 0.624, 0.9226], ["O", 0.7131, 0.8689, 0.9635], ["O", 0.088, 0.4177, 0.9511], ["Si", 0.0866, 0.1715, 0.6478], ["Si", 0.1431, 0.286, 0.7558], ["O", 0.375, 0.2245, 0.6263], ["Si", 0.5798, 0.048, 0.8189], ["O", 0.3195, 0.1938, 0.8294], ["O", 0.3449, 0.0027, 0.868], ["O", 0.0634, 0.1882, 0.9737], ["O", 0.017, 0.7816, 0.7901], ["B", 0.016, 0.4696, 0.9364], ["O", 0.1533, 0.7588, 0.6299], ["O", 0.2964, 0.4697, 0.677], ["O", 0.4679, 0.4683, 0.9647], ["O", 0.4566, 0.5523, 0.6285], ["O", 0.6652, 0.196, 0.9153], ["O", 0.7117, 0.3756, 0.6311], ["O", 0.8217, 0.622, 0.7491], ["O", 0.2886, 0.886, 0.7946], ["O", 0.9101, 0.5877, 0.699], ["O", 0.7553, 0.6104, 0.6257], ["O", 0.6909, 0.8331, 0.8698], ["B", 0.1208, 0.6066, 0.6397], ["O", 0.8712, 0.3653, 0.6737], ["O", 0.4803, 0.9399, 0.8414], ["O", 0.9494, 0.0587, 0.8802], ["O", 0.9706, 0.5405, 0.9545], ["O", 0.6383, 0.7998, 0.6247], ["O", 0.6458, 0.2804, 0.9642], ["O", 0.1349, 0.4283, 0.7633], ["O", 0.2371, 0.8336, 0.7096], ["B", 0.1764, 0.8648, 0.6492], ["Si", 0.5881, 0.87, 0.946], ["Si", 0.7169, 0.5663, 0.9051], ["N", 0.1794, 0.2221, 0.7845], ["O", 0.7983, 0.3985, 0.7466], ["B", 0.4571, 0.5197, 0.8362], ["B", 0.6451, 0.2831, 0.8989], ["Si", 0.4822, 0.5678, 0.9394], ["O", 0.2606, 0.6082, 0.6297], ["Si", 0.882, 0.6897, 0.719], ["O", 0.0571, 0.9814, 0.929], ["O", 0.0058, 0.166, 0.7395], ["O", 0.8072, 0.2062, 0.627], ["O", 0.7379, 0.6254, 0.8737], ["B", 0.842, 0.0819, 0.6804], ["N", 0.8366, 0.1908, 0.9575], ["Si", 0.2904, 0.4828, 0.6436], ["O", 0.806, 0.1957, 0.7386], ["O", 0.3779, 0.4483, 0.8136], ["Si", 0.3409, 0.478, 0.7108]]}, "definitions": "The barrier for holes is the channel's valence edge less the insulator's, and that for electrons is the insulator's conduction edge less the channel's. By our own rule, the glass's valence edge passes over one filled level for every 20 anions, which in oxides usually puts it 0.2 to 0.7 eV under the highest, and with nitrogen can put it further. Its conduction edge passes over up to as many empty levels that are spread over fewer than ten atoms.", "notes_on_the_results": {"known_limit": "Against 12 measured cases on GaN and SiC, ten of this method's conduction edges were within about 0.8 eV, as often high as low. MgO's was about 3 eV too low, and that of an oxide of Al and Ti 1.5 eV too high. So a change in the barrier for electrons between insulators was no better than predicting none. ", "why_null": "Most of this design's stacks have no gap, so charge can cross their interfaces and pin the line-up. The mean barriers are left null, as are those of each stack with no gap."}, "run_times": ["r²SCAN and HSE06 on the channel's crystal (4 atoms): 11 s on 16 vCPUs (Intel Xeon).", "melt, quench and vibrations of the glass with PET-MAD, 6 runs (128 atoms): 2,780 to 3,045 s each on 4 vCPUs (AMD EPYC).", "r²SCAN relaxation of the glass in the DFT code, 6 runs (128 atoms): 94 to 428 s each on 16 vCPUs (AMD EPYC, Intel Xeon).", "levels of the glass in the DFT code, once with HSE06 and twice with dielectric-dependent PBE0, 6 runs (128 atoms): 265 to 539 s each on 16 vCPUs (AMD EPYC, Intel Xeon).", "melt and quench of the insulator on the channel with PET-MAD, 10 runs (310 atoms): 1,288 to 3,826 s each on 16 vCPUs (AMD EPYC).", "r²SCAN relaxation of the stack in the DFT code, 10 runs (400 atoms): 438 to 1,056 s each on 16 vCPUs (AMD EPYC, Intel Xeon)."]}